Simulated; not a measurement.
{"formula": "GdGa3(BO3)4", "space_group": "R32", "property": "magnetic ordering temperature, exchange couplings and magnons", "method": {"name": "r²SCAN fit to collinear orders' energies, with a classical Monte Carlo", "program": "The DFT code and UppASD 6.0.2", "known_error": "Our tests had too few crystals with such spins to give its error."}, "notes": ["These values belong to the calculated collinear order, which may well not be the real one, and another order would have others.", "The couplings are from the energies of collinear orders, with the relaxed crystal held. 6 runs were made, in cells of up to 40 atoms. The k-meshes have 24 to 27 points.", "The remaining notes are on the crystal's structure and ground state.", "The gap in r²SCAN is typically 20 to 30% too narrow, by our tests.", "r²SCAN can choose the wrong magnetic order, or give one to a crystal that really has none."], "caution": "The crystal's structure or ground state is in some doubt; see the notes after the results.", "values": {"curie_temperature_K": null}, "structure": {"cell": {"a": 9.471, "c": 7.46}, "sites": [["Gd", "3a", 0, 0, 0], ["Ga", "9d", 0.5516, 0, 0], ["B", "3b", 0, 0, 0.5], ["B", "9e", 0.4458, 0, 0.5], ["O", "9e", 0.5913, 0, 0.5], ["O", "9e", 0.8543, 0, 0.5], ["O", "18f", 0.0276, 0.2137, 0.185]], "relaxed_in": "r²SCAN", "starting_structure": "a calculated one from the Materials Project"}, "ground_state": {"method": "r²SCAN", "program": "dft", "energy_above_hull_meV_per_atom": 0, "magnetic_order": "ferromagnetic", "kind_of_order_is_decided_in_this_method": false}, "notes_on_the_results": {"notes": ["They are fitted to E = −Σ J e·e over pairs of unit vectors, so a positive J favours parallel spins. There are 3 couplings, out to 7.5 Å, which take in those of longer bonds. They have as many terms as there are energies, so nothing tests the fit. The spins are Gd 7.0 μB, by the orders' net moments.", "No coupling reaches 0.01 meV, so its spins are as good as free, and there are no values.", "The remaining notes are on the crystal's structure and ground state.", "The magnetic order is undecided, since the lowest states are too close to rank with confidence."]}, "run_times": {"this_property": ["r²SCAN single point, 4 runs (40 atoms, 24 k-points, spin-polarised): 14 to 33 s each on 16 vCPUs (Intel Xeon), summing to 90 s.", "r²SCAN single point, 2 runs (40 atoms, 3×3×3 k-mesh, spin-polarised): 39 to 53 s each on 4 vCPUs (Intel Xeon).", "Together these used 30 vCPU-minutes."]}}